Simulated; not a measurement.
{"formula": "Sr2PbZrO6", "space_group": "P2_1/c", "property": "lattice thermal conductivity", "of": {"temperature_K": 600}, "method": {"name": "the phonons' Boltzmann equation with three-phonon, four-phonon and isotope scattering, and wave-like tunnelling between branches, on forces from r²SCAN", "program": "The DFT code, phono3py 4.13 and FourPhonon 1.3, with our own scripts for the force constants", "known_error": "In our test of r²SCAN near 300 K on 7 crystals with such strongly damped phonons, it was typically a factor of 1.4 from the measured value, and mostly too low."}, "notes": ["The crystal is taken as perfectly ordered, and any mixing of its elements on one kind of site, as in a solid solution, would usually lower the conductivity, and greatly if their masses differ widely.", "The conductivity is a mean over directions, for the perfect lattice as it is at 0 K, whether or not that survives to this temperature.", "The force constants were fitted to the forces in 70 randomly displaced supercells, with Born charges found by perturbation theory with r²SCAN.", "The strongest bonds set the cubic forces' share, which says little of a loosely held atom.", "The carriers' medians are weighted by the heat that each mode carries, and that of the free path needn't be the product of the other two. These medians follow whichever modes still carry the heat, so more scattering can raise them.", "Branches are counted from the lowest at each wavevector.", "The phonons' mesh has 315 wavevectors, and a listed mode's share of the heat is that of all its equivalent wavevectors together. The modes nearest Γ also stand for the longer waves that the mesh misses, so their shares, and those of the lowest frequencies, depend on the mesh. The four-phonon rates are sampled at random, so the lifetime and share of a mode that is scattered mostly that way can be far off.", "Tunnelling between branches is in the conductivity, and is left out of the shares of the heat and of the medians.", "Wavevectors q are in the reciprocal axes of the conventional cell.", "The vibrations are calculated without spin–orbit coupling, which can shift them with such heavy atoms.", "The remaining notes are on the crystal's structure and ground state.", "The gap in r²SCAN is typically 20 to 30% too narrow, by our tests."], "caution": "Some of these results are doubtful; see the notes after them.", "structure": {"cell": {"a": 5.828, "b": 5.91, "c": 10.123, "beta": 125.13}, "sites": [["Sr", "4e", 0.2405, 0.0388, 0.7495], ["Pb", "2a", 0, 0, 0], ["Zr", "2d", 0.5, 0, 0.5], ["O", "4e", 0.1707, 0.2051, 0.4572], ["O", "4e", 0.2508, 0.7147, 0.4549], ["O", "4e", 0.3379, 0.025, 0.2547]], "relaxed_in": "r²SCAN", "starting_structure": "a calculated one from the Alexandria database"}, "values": {"conductivity_W_per_m_K": 2.2, "conductivity_by_axis_W_per_m_K": {"a": 2.2, "b": 2.1, "c": 2.2}, "isotopically_pure_conductivity_W_per_m_K": 2.2, "conductivity_in_100_nm_grains_W_per_m_K": 1.8, "conductivity_by_axis_within_one_100_nm_grain_W_per_m_K": {"a": 1.9, "b": 1.8, "c": 1.9}, "frequency_below_which_heat_is_carried_in_100_nm_grains_cm-1": {"50%": 64, "90%": 293}, "percent_of_heat_by_the_lowest_three_branches_in_100_nm_grains": 65, "lattice_thermal_diffusivity_mm2_per_s": 0.79, "isochoric_heat_capacity_MJ_per_m3_K": 2.76, "heat_carriers": {"median_free_path_nm": 19, "median_speed_km_per_s": 2.9, "median_lifetime_ps": 5.1, "percent_of_heat_capacity_that_carries_half_the_heat": 0.39}, "frequency_below_which_heat_is_carried_cm-1": {"50%": 52, "90%": 227}, "percent_of_heat_by_frequency_cm-1": {"0 to 50": 47, "50 to 100": 30, "100 to 150": 10, "150 to 200": 2, "200 to 250": 2, "250 to 300": 1, "300 to 350": 2, "350 to 400": 1, "over 400": 4}, "percent_of_heat_by_branch": {"1": 24, "2": 22, "3": 26, "4": 2, "5": 1, "6": 0, "7 to 60": 24}, "modes_that_carry_the_most_heat": [{"branch": 3, "at": "q = (1/9, 0, 0)", "equivalent_wavevectors": 2, "frequency_cm-1": 46, "speed_km_per_s": 5.8, "lifetime_ps": 12, "percent_of_heat": 4.3}, {"branch": 3, "at": "q = (1/9, 0, −1/5)", "equivalent_wavevectors": 2, "frequency_cm-1": 43, "speed_km_per_s": 5.7, "lifetime_ps": 13, "percent_of_heat": 4.2}, {"branch": 3, "at": "q = (0, 1/7, 1/5)", "equivalent_wavevectors": 4, "frequency_cm-1": 67, "speed_km_per_s": 5.6, "lifetime_ps": 6.0, "percent_of_heat": 3.6}, {"branch": 3, "at": "q = (0, 1/7, 0)", "equivalent_wavevectors": 2, "frequency_cm-1": 47, "speed_km_per_s": 5.5, "lifetime_ps": 8.0, "percent_of_heat": 3.0}, {"branch": 2, "at": "q = (0, 1/7, 0)", "equivalent_wavevectors": 2, "frequency_cm-1": 28, "speed_km_per_s": 3.4, "lifetime_ps": 21, "percent_of_heat": 2.9}, {"branch": 3, "at": "q = (0, 0, 1/5)", "equivalent_wavevectors": 2, "frequency_cm-1": 48, "speed_km_per_s": 5.8, "lifetime_ps": 7.9, "percent_of_heat": 2.8}, {"branch": 3, "at": "q = (1/9, 1/7, 0)", "equivalent_wavevectors": 4, "frequency_cm-1": 65, "speed_km_per_s": 5.3, "lifetime_ps": 4.3, "percent_of_heat": 2.3}, {"branch": 1, "at": "q = (0, 0, 1/5)", "equivalent_wavevectors": 2, "frequency_cm-1": 26, "speed_km_per_s": 3.2, "lifetime_ps": 22, "percent_of_heat": 2.3}], "heat_capacity_weighted_anharmonic_linewidth_percent_of_frequency": 7.2, "cubic_forces_at_classical_thermal_displacements_percent_of_harmonic": 23, "four_phonon_percent_of_heat_carrying_phonons_scattering": 15, "tunnelling_percent_of_conductivity": 30}, "ground_state": {"method": "r²SCAN", "program": "dft", "energy_above_hull_meV_per_atom": 0, "magnetic_order": "none"}, "notes_on_the_results": {"notes": ["The conductivity would be 14% higher without four-phonon scattering, and unchanged in the relaxation-time approximation.", "Our own correction for the longest sound waves, which phono3py's mesh samples poorly, gives 13% of the conductivity.", "The grains' walls are taken to scatter every phonon. The conductivity in grains includes 0.64 W/(m K) of tunnelling, which was calculated again with the walls' scattering added to the modes' widths. The values by axis within one grain include tunnelling.", "Tunnelling isn't calculated again for the mean values without four-phonon scattering and with one isotope of each element, but is held at 0.64 W/(m K).", "By the fitted force constants, the lowest optical mode at Γ is 83 cm⁻¹, with 43% of its kinetic energy on Pb, 33% on Sr and 15% on O; and the lowest mode of the waves that double the cell, at q = (0, 0, 1/2), is 60 cm⁻¹, moving the atoms mostly along a, with 40% of its kinetic energy on Pb, 30% on Sr, 15% on Zr and 15% on O. A mode can be low because its atoms are heavy, so these shares needn't show which atom is held most loosely.", "At 600 K its phonons are strongly damped. Heat then also shifts their frequencies, which is left out, and can change the value by a third or more.", "A separate calculation of its harmonic spectrum, by frozen waves, found no imaginary mode at its own wavevectors."]}, "run_times": {"this_property": ["Drawing of randomly displaced supercells: 3 s on 4 vCPUs (AMD EPYC).", "r²SCAN single point, 64 runs: from 5 s (60 atoms, 6 k-points) to 44 s (100 atoms, 6 k-points) on 16 vCPUs, summing to 19 min.", "r²SCAN single point, 10 runs: from 31 s (60 atoms, 4 k-points) to 71 s (80 atoms, 2 k-points) on 4 vCPUs (Intel Xeon), summing to 8.2 min.", "r²SCAN DFPT permittivity and Born charges with their ground state (20 atoms, 36 k-points, further k-points of its own for the field's response): 14 s on 16 vCPUs (AMD EPYC).", "phono3py and FourPhonon, phonon Boltzmann transport with three-phonon scattering and randomly sampled four-phonon processes, after a fit of force constants to given forces (20 atoms, 315 three-phonon q-points): 5.5 min on 16 vCPUs (AMD EPYC).", "Together these used 7.1 vCPU-hours."]}}